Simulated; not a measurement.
{"material": "amorphous Ti₈₅Bi₈Si₇ oxide", "nominal_atomic_percent": {"Bi": 2.7, "O": 66.22, "Si": 2.36, "Ti": 28.72}, "how_its_cells_were_made": "The learned potential PET-MAD-S 1.6 cooled 6 melts of about 100 atoms (starting temperature 3000 to 3200 K) at 66 to 69 K/ps, with its pressure corrected to DFT's, to 45% of their starting temperature, and then to 300 K in a few ps. VASP, in r²SCAN+rVV10 without spin, then relaxed each glass's atoms and volume at 0 K. Springs kept the hot anions from pairing. So fast a quench leaves more disorder than a real glass has, and the composition may really crystallise or unmix.", "cell": "Number 4 of 6. One cell's values scatter about the glass's.", "atoms_in_the_cell": {"Bi": 2, "O": 67, "Si": 3, "Ti": 29}, "structure": {"method": "A learned potential's quench, last relaxed in r²SCAN+rVV10 by our DFT code.", "cubic_cell_side_angstrom": 10.547, "positions_angstrom": {"Bi": [[8.5, 1.53, 3.18], [4.07, 9.46, 1.07]], "O": [[0.84, 0.87, 10.15], [0.96, 1.91, 3.61], [4.09, 3.74, 9.68], [10.33, 10.1, 2.18], [5.77, 8.44, 2.28], [7.9, 0.44, 6.13], [8.25, 5.3, 5.38], [8.63, 6.99, 8.83], [7.24, 6.05, 2.53], [5.79, 4.41, 4.19], [1.54, 3.57, 8.59], [0.08, 6.15, 6.03], [9.78, 2.89, 9.72], [9.2, 7.44, 3.98], [2.23, 8.1, 6.23], [0.88, 7.37, 0.68], [5.13, 5.0, 1.68], [9.31, 2.48, 5.15], [2.26, 9.67, 4.29], [4.42, 2.56, 1.72], [6.73, 2.66, 9.97], [9.12, 8.09, 6.56], [8.45, 4.91, 0.28], [4.47, 10.5, 2.94], [7.23, 3.35, 2.2], [3.11, 7.84, 2.37], [2.27, 0.34, 1.71], [0.04, 5.41, 2.1], [0.18, 10.09, 7.55], [3.04, 10.16, 7.28], [5.12, 0.18, 5.77], [7.92, 9.67, 3.21], [3.47, 6.05, 4.67], [2.51, 4.65, 2.59], [3.36, 1.14, 10.03], [2.84, 5.82, 0.39], [8.85, 7.65, 1.19], [1.8, 1.15, 5.87], [8.45, 1.12, 8.54], [5.93, 0.69, 8.3], [3.91, 2.36, 4.67], [8.32, 0.95, 0.77], [2.21, 3.78, 6.09], [5.27, 8.34, 7.62], [10.42, 2.12, 7.24], [9.61, 9.69, 9.85], [4.66, 8.44, 4.57], [6.87, 6.06, 7.31], [6.47, 1.13, 3.76], [1.25, 6.98, 3.74], [0.34, 5.37, 9.83], [5.59, 0.55, 0.19], [4.04, 2.29, 7.67], [6.13, 6.96, 10.23], [10.41, 10.02, 4.84], [1.9, 2.9, 0.96], [9.76, 2.95, 1.81], [7.48, 9.21, 8.37], [7.03, 3.17, 6.71], [0.41, 4.16, 4.26], [9.55, 4.53, 7.75], [7.25, 9.23, 0.39], [2.88, 5.96, 8.21], [3.0, 8.31, 9.42], [6.94, 8.87, 5.38], [0.58, 7.61, 8.49], [4.65, 4.59, 6.56]], "Si": [[6.39, 4.69, 2.66], [0.03, 4.05, 8.91], [2.09, 1.38, 0.43]], "Ti": [[9.0, 6.08, 6.91], [9.02, 9.59, 1.02], [10.36, 6.02, 4.3], [9.75, 6.12, 0.62], [6.01, 9.59, 3.85], [0.75, 3.55, 2.46], [1.9, 6.49, 1.98], [3.68, 4.36, 5.05], [6.77, 7.4, 8.6], [6.46, 10.02, 6.89], [3.63, 4.19, 1.05], [6.57, 4.73, 6.0], [3.46, 8.4, 7.67], [3.17, 4.15, 8.02], [8.8, 8.92, 4.79], [8.22, 3.08, 0.38], [4.84, 1.71, 3.2], [6.91, 7.43, 1.3], [1.12, 0.09, 3.26], [4.95, 1.95, 9.48], [3.05, 7.83, 4.37], [0.67, 2.68, 5.49], [1.85, 6.81, 9.58], [7.15, 0.23, 9.85], [10.25, 0.99, 8.77], [8.47, 2.02, 6.76], [3.68, 1.2, 6.3], [9.65, 8.57, 8.3], [1.36, 9.81, 6.1]]}}, "density": {"method": "The volume that VASP's r²SCAN+rVV10 gave after the learned potential's quench.", "known_error": "It was 4% from the measured density (root mean square) in 45 oxide glasses and dense films.", "g_per_cm3": 4.19}, "thermal_conductivity": {"method": "Calculated by the harmonic theory of Allen and Feldman, in r²SCAN+rVV10 without spin, by our plane-wave PAW DFT code. That relaxed the cell's atoms again at its volume, to 0.003 eV/Å, and found its force constants by perturbation theory, at 500 eV and Γ. They were interpolated to 4×4×4 wavevectors, with the long-ranged forces of the Born charges. A mode's diffusivity sums its couplings to the others by the heat flux, and we gave that sum's delta function a Gaussian's standard deviation of 1.2 meV, which is four spacings of the lower half of the modes. The modes have Bose–Einstein statistics, and the structure is frozen at every temperature. Anharmonicity, the long free paths of sound waves, any electrons' heat and a film's interfaces are left out.", "known_error": "It usually reads low, and it failed its check on films. For about 55 bulk oxide glasses at room temperature, it gave a median 0.8 of the measured value, and 0.65 to 1.1 for eight in ten. About a quarter of those were measured as diffusivities, which we multiplied by our own heat capacities. For 19 oxide and nitride films the median was 0.8 too, but that range was 0.5 to 1.6, and it predicted the changes between one laboratory's films no better than assuming none. In–Zn and In–Ga–Zn oxides read 0.45 to 0.75, and no oxide of Hf or Zr could be checked. Other temperatures are nearly unchecked, and the cold values can be much lower still, as Si₃N₄'s was at 100 K.", "at_300_k_w_per_m_k": 1.16, "along_x_y_and_z_at_300_k_w_per_m_k": [1.17, 1.17, 1.14], "by_temperature_w_per_m_k": {"100 K": 0.503, "150 K": 0.754, "200 K": 0.938, "250 K": 1.07, "300 K": 1.16, "400 K": 1.28, "500 K": 1.35, "600 K": 1.39}}, "dielectric_response": {"method": "Perturbation theory in r²SCAN+rVV10 by our DFT code, on a shifted 2×2×2 mesh, with the ions' part from the harmonic modes at Γ. One soft mode can dominate that part in a cell.", "known_error": "These weren't themselves checked against measurements. In 356 oxide cells both constants were a median 2% above those of a method in VASP, whose static constant erred by about 25% against measured oxides. That one was 1.6 to 1.8 times too high for five of nine films with much La or Zr, and only 0.4 to 0.6 of the four highest measured constants, those of Nb₂O₅, SrTa₂O₆, LaLuO₃ and a bismuth borate.", "electronic_dielectric_constant": 5.4, "static_dielectric_constant": 31.4, "mean_born_charges_e": {"Bi": 4.95, "O": -2.64, "Si": 4.15, "Ti": 5.32}}, "run_times": ["r²SCAN+rVV10 relaxation, perturbation theory with a field and Allen–Feldman sums in our DFT code (101 atoms): 525 s on 16 vCPUs (AMD EPYC)."]}